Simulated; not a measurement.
{"formula": "LaBi3Cr4O12", "space_group": "Pm", "property": "magnetic ordering temperature, exchange couplings and magnons", "method": {"name": "r²SCAN linear response, with a classical Monte Carlo", "program": "The DFT code and UppASD 6.0.2"}, "notes": ["The spins are turned slightly, with all the electrons free to relax, and the energy is mapped on E = −Σ J e·e over pairs of unit vectors, so a positive J favours parallel spins.", "The magnons are from linear spin-wave theory without anisotropy.", "The response leaves out the U with which the crystal was relaxed.", "The Curie–Weiss temperature is much rougher than an ordering temperature, and can have the wrong sign where couplings compete.", "A coupling's neighbours are the number of such pairs that an atom of its first site has, on average.", "With the same couplings, quantum spins S would have mean-field and Curie–Weiss temperatures (S + 1)/S times as large as these classical ones.", "An element's sites are numbered as they come in the structure.", "The values leave out spin–orbit coupling.", "The remaining notes are on the crystal's structure and ground state.", "In our tests on oxides, the gap in r²SCAN with a U missed measured ones by 0.5 eV on average, and was about as often too wide as too narrow.", "With spin–orbit coupling a gap in r²SCAN+U is usually too narrow, so it needn't be nearer the real one than the gap without.", "r²SCAN+U can choose the wrong magnetic order, or give one to a crystal that really has none."], "values": {"neel_temperature_K": 120, "mean_field_temperature_K": 174, "curie_weiss_temperature_K": -184, "model_keeps_the_order": true, "magnon_bandwidth_meV": 32, "fastest_magnon_speed_km_per_s": 12, "slowest_magnon_speed_km_per_s": 8.6, "mean_spins_with_what_they_induce_μB": {"Cr1": 2.94, "Cr2": 2.94}, "chief_couplings": [{"pair": "Cr2–Cr2", "distance_Å": 3.86, "neighbours": 1, "spins": "opposed", "J_meV": -5.0}, {"pair": "Cr2–Cr2", "distance_Å": 3.9, "neighbours": 1, "spins": "opposed", "J_meV": -7.1}, {"pair": "Cr1–Cr1", "distance_Å": 3.86, "neighbours": 1, "spins": "opposed", "J_meV": -3.4}, {"pair": "Cr1–Cr1", "distance_Å": 3.89, "neighbours": 1, "spins": "opposed", "J_meV": -10.2}, {"pair": "Cr1–Cr2", "distance_Å": 3.88, "neighbours": 3, "spins": "opposed", "J_meV": {"from": -10.1, "to": -7.0}}, {"pair": "Cr1–Cr2", "distance_Å": 3.9, "neighbours": 1, "spins": "opposed", "J_meV": -8.0}]}, "structure": {"cell": {"a": 5.436, "b": 7.759, "c": 5.552, "beta": 90.21}, "sites": [["La", "1a", -0.0012, 0, -0.0051], ["Bi", "1a", 0.4836, 0, 0.5036], ["Bi", "1b", 0.496, 0.5, 0.4106], ["Bi", "1b", 0.9814, 0.5, 0.9097], ["Cr", "2c", 0.4892, 0.251, 0.9578], ["Cr", "2c", 0.991, 0.2511, 0.4571], ["O", "1a", 0.5596, 0, 0.9348], ["O", "1a", 0.9052, 0, 0.4442], ["O", "1b", 0.0765, 0.5, 0.4778], ["O", "1b", 0.4045, 0.5, 0.9861], ["O", "2c", 0.1971, 0.2137, 0.7487], ["O", "2c", 0.2852, 0.2069, 0.2511], ["O", "2c", 0.6967, 0.2925, 0.6659], ["O", "2c", 0.7868, 0.2913, 0.1631]], "relaxed_in": "r²SCAN+U (U = 1 eV on Cr)", "starting_structure": "a guess, made by putting other elements into another crystal's structure, and relaxing or resizing it with learned potentials"}, "ground_state": {"method": "r²SCAN+U", "program": "dft", "energy_above_hull_meV_per_atom": 18, "magnetic_order": "antiferromagnetic"}, "notes_on_the_results": {"notes": ["In this calculation it is an insulator.", "All of one atom's couplings add up to: Cr1 +45.3, Cr2 +44.8 meV. In such a sum each counts as positive where it favours this order. The model fades them out between 7 and 14 Å, and each sum is of the faded ones, though the chief couplings are given whole. In the model, parallel spins lie 46 meV per spin above this order, with the structure held.", "In the model this order is stable against every small turn, so no spiral, canting or other order lies lower.", "The response is on a k-mesh of 90 points, with a smearing of 0.05 eV.", "For Cr, Mn, Fe and Ni, r²SCAN's couplings are usually too strong (judging by Alaei et al., arXiv:2504.15764). Classical spins order too low, which partly hides that in the temperature."]}, "run_times": {"this_property": ["r²SCAN single point (20 atoms, 72 k-points, spin-polarised, light settings): 14 s on 16 vCPUs (AMD EPYC).", "r²SCAN single point with exchange couplings (20 atoms, 90 k-points, spin-polarised): 13 min on 16 vCPUs (Intel Xeon).", "UppASD, classical Heisenberg Monte Carlo temperature scan with the model's ground state and spin waves (4 spins and 384 couplings per cell, supercells of some thousands of spins): 3.7 min on 2 vCPUs (AMD EPYC).", "Together these used 3.6 vCPU-hours."]}}